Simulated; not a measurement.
{"material": "amorphous Si₀.₅Y₀.₅O₁.₅N₀.₁₇ on GaN", "family": "amorphous insulators on GaN and silicon carbide", "design": {"channel": "GaN", "host": "Si", "guest": "Y", "share": 0.5, "nitrogen": 0.1}, "what": "one periodic stack of amorphous Si₀.₅Y₀.₅O₁.₅N₀.₁₇ and GaN(0001), with two interfaces", "formula": "Ga120Y22H18N128O74Si22", "method": "Quenched from the melt with the learned potential PET-MAD, and partly relaxed in r²SCAN with the channel's inner planes held. The barriers use this stack's line-up, HSE06 edges for the channel, and dielectric-dependent PBE0 edges for the vibrating glass. The channel is two mirrored halves, whose backs are capped with hydrogen and face each other across a gap.", "check_against_measurements": {"summary": "Barriers for holes were compared with 18 photoemission values from three groups, mostly of simple oxides on GaN. A change of insulator within one group's values was 0.63 eV off, against 1.03 eV for predicting no change, but among the metal oxides alone it was hardly better than predicting no change. Barriers for electrons failed the same check (1.6 eV off, no better than no change), and oxynitrides, the interface's own dipole and the other properties are unchecked.", "properties": {"barrier for holes": {"bar": "missed, with an error in a change of 0.63 eV, where 0.5 was allowed and predicting no change gives 1.03", "least_change_taken_as_resolved": "0.65 eV"}}, "failed": {"barrier for electrons": "an error in a change of 1.63 eV, against a bar of 0.50 and 1.60 for predicting no change"}}, "known_limit": "Against 12 measured cases on GaN and SiC, ten of this method's conduction edges were within about 0.8 eV, as often high as low. MgO's was about 3 eV too low, and that of an oxide of Al and Ti 1.5 eV too high. So a change in the barrier for electrons between insulators was no better than predicting none.", "caveats": ["By our own rule, a cell is partly crystallised if its cations' strongest Bragg peak is over half a perfect crystal's. Glassy ones have 0.15 to 0.4 of it, and some lie between.", "The hybrid's gaps of these glasses can miss those of real films by about 2 eV either way. Silica's is 9.9 eV against a measured 8.9 (Afanas'ev and Stesmans, 2000), and MgO's barriers on GaN are 2.3 eV for holes and 0.1 for electrons, against a measured 1.2 and 2.8 (Supardan and colleagues, 2019)."], "against_photoemission": "This very pair wasn't compared. In the check's SiO₂ on GaN, the barrier for holes is within 0.1 eV of the median of 2 series of measurements (whose values span 1.2 eV). Nitrogen moves the valence edge, and this design may miss by another amount.", "quench_ps": 13.8, "partly_crystallised": false, "strongest_bragg_peak_of_the_cations": 0.191, "barriers_ev": {"electrons": 2.527, "holes": 0.823}, "r2scan_gap_at_one_k_point_ev": 0.627, "largest_force_left_ev_angstrom": 0.109, "structure_from_learned_potential": {"lattice_angstrom": [[9.567, 5.524, 0.0], [-9.567, 5.524, 0.0], [0.0, 0.0, 47.586]], "sites_fractional": [["Ga", 0.997, 0.4993, 0.5894], ["Ga", 0.1692, 0.8362, 0.5891], ["Ga", 0.0007, 0.9998, 0.5905], ["Ga", 0.1559, 0.3321, 0.5933], ["Ga", 0.3328, 0.6671, 0.5912], ["Ga", 0.3321, 0.1679, 0.5888], ["Ga", 0.5022, 0.5011, 0.5904], ["Ga", 0.6675, 0.8305, 0.5874], ["Ga", 0.5004, 0.9985, 0.5858], ["Ga", 0.6654, 0.3313, 0.587], ["Ga", 0.8358, 0.6642, 0.588], ["Ga", 0.8304, 0.1665, 0.5904], ["N", 0.1646, 0.667, 0.5768], ["N", 0.3337, 0.0021, 0.5751], ["N", 0.1642, 0.17, 0.5774], ["N", 0.3301, 0.4963, 0.5791], ["N", 0.5006, 0.8302, 0.5754], ["N", 0.4978, 0.334, 0.5763], ["N", 0.6668, 0.6627, 0.5749], ["N", 0.8355, 0.0019, 0.577], ["N", 0.6675, 0.1658, 0.5742], ["N", 0.8317, 0.4979, 0.5752], ["N", 0.0007, 0.8341, 0.5763], ["N", 0.9959, 0.3325, 0.5759], ["Ga", 0.1665, 0.6666, 0.5354], ["Ga", 0.3331, 0.0005, 0.5344], ["Ga", 0.1659, 0.1678, 0.5358], ["Ga", 0.3324, 0.4989, 0.5364], ["Ga", 0.4997, 0.8321, 0.5345], ["Ga", 0.4994, 0.3337, 0.5349], ["Ga", 0.6664, 0.6654, 0.5344], ["Ga", 0.8343, 0.0011, 0.5353], ["Ga", 0.6677, 0.1667, 0.5341], ["Ga", 0.8337, 0.4998, 0.5344], ["Ga", 0.0002, 0.8339, 0.535], ["Ga", 0.9997, 0.333, 0.5353], ["N", 0.0, 0.5, 0.5216], ["N", 0.1667, 0.8333, 0.5216], ["N", 0.0, 0.0, 0.5216], ["N", 0.1667, 0.3333, 0.5216], ["N", 0.3333, 0.6667, 0.5216], ["N", 0.3333, 0.1667, 0.5216], ["N", 0.5, 0.5, 0.5216], ["N", 0.6667, 0.8333, 0.5216], ["N", 0.5, 0.0, 0.5216], ["N", 0.6667, 0.3333, 0.5216], ["N", 0.8333, 0.6667, 0.5216], ["N", 0.8333, 0.1667, 0.5216], ["Ga", 0.0, 0.5, 0.4805], ["Ga", 0.1667, 0.8333, 0.4805], ["Ga", 0.0, 0.0, 0.4805], ["Ga", 0.1667, 0.3333, 0.4805], ["Ga", 0.3333, 0.6667, 0.4805], ["Ga", 0.3333, 0.1667, 0.4805], ["Ga", 0.5, 0.5, 0.4805], ["Ga", 0.6667, 0.8333, 0.4805], ["Ga", 0.5, 0.0, 0.4805], ["Ga", 0.6667, 0.3333, 0.4805], ["Ga", 0.8333, 0.6667, 0.4805], ["Ga", 0.8333, 0.1667, 0.4805], ["N", 0.1667, 0.6667, 0.467], ["N", 0.3333, 1.0, 0.467], ["N", 0.1667, 0.1667, 0.467], ["N", 0.3333, 0.5, 0.467], ["N", 0.5, 0.8333, 0.467], ["N", 0.5, 0.3333, 0.467], ["N", 0.6667, 0.6667, 0.467], ["N", 0.8333, 1.0, 0.467], ["N", 0.6667, 0.1667, 0.467], ["N", 0.8333, 0.5, 0.467], ["N", 0.0, 0.8333, 0.467], ["N", 1.0, 0.3333, 0.467], ["Ga", 0.1667, 0.6667, 0.4259], ["Ga", 0.3333, 1.0, 0.4259], ["Ga", 0.1667, 0.1667, 0.4259], ["Ga", 0.3333, 0.5, 0.4259], ["Ga", 0.5, 0.8333, 0.4259], ["Ga", 0.5, 0.3333, 0.4259], ["Ga", 0.6667, 0.6667, 0.4259], ["Ga", 0.8333, 1.0, 0.4259], ["Ga", 0.6667, 0.1667, 0.4259], ["Ga", 0.8333, 0.5, 0.4259], ["Ga", 0.0, 0.8333, 0.4259], ["Ga", 1.0, 0.3333, 0.4259], ["N", 0.0, 0.5, 0.4124], ["N", 0.1667, 0.8333, 0.4124], ["N", 0.0, 0.0, 0.4124], ["N", 0.1667, 0.3333, 0.4124], ["N", 0.3333, 0.6667, 0.4124], ["N", 0.3333, 0.1667, 0.4124], ["N", 0.5, 0.5, 0.4124], ["N", 0.6667, 0.8333, 0.4124], ["N", 0.5, 0.0, 0.4124], ["N", 0.6667, 0.3333, 0.4124], ["N", 0.8333, 0.6667, 0.4124], ["N", 0.8333, 0.1667, 0.4124], ["Ga", 0.0, 0.5, 0.3713], ["Ga", 0.1667, 0.8333, 0.3713], ["Ga", 0.0, 0.0, 0.3713], ["Ga", 0.1667, 0.3333, 0.3713], ["Ga", 0.3333, 0.6667, 0.3713], ["Ga", 0.3333, 0.1667, 0.3713], ["Ga", 0.5, 0.5, 0.3713], ["Ga", 0.6667, 0.8333, 0.3713], ["Ga", 0.5, 0.0, 0.3713], ["Ga", 0.6667, 0.3333, 0.3713], ["Ga", 0.8333, 0.6667, 0.3713], ["Ga", 0.8333, 0.1667, 0.3713], ["N", 0.1667, 0.6667, 0.3579], ["N", 0.3333, 1.0, 0.3579], ["N", 0.1667, 0.1667, 0.3579], ["N", 0.3333, 0.5, 0.3579], ["N", 0.5, 0.8333, 0.3579], ["N", 0.5, 0.3333, 0.3579], ["N", 0.6667, 0.6667, 0.3579], ["N", 0.8333, 1.0, 0.3579], ["N", 0.6667, 0.1667, 0.3579], ["N", 0.8333, 0.5, 0.3579], ["N", 0.0, 0.8333, 0.3579], ["N", 1.0, 0.3333, 0.3579], ["H", 0.3333, 1.0, 0.3364], ["H", 0.1667, 0.1667, 0.3364], ["H", 0.3333, 0.5, 0.3364], ["H", 0.5, 0.8333, 0.3364], ["H", 0.6667, 0.6667, 0.3364], ["H", 0.6667, 0.1667, 0.3364], ["H", 0.8333, 0.5, 0.3364], ["H", 0.0, 0.8333, 0.3364], ["H", 1.0, 0.3333, 0.3364], ["Ga", 0.0139, 0.5124, 0.0009], ["Ga", 0.1656, 0.8378, 0.0028], ["Ga", 0.0037, 0.005, 0.9993], ["Ga", 0.162, 0.3302, 0.9963], ["Ga", 0.339, 0.6799, 0.0015], ["Ga", 0.3322, 0.1648, 0.9959], ["Ga", 0.5013, 0.5013, 0.9974], ["Ga", 0.6733, 0.8367, 0.007], ["Ga", 0.4982, 0.0043, 0.0031], ["Ga", 0.676, 0.3397, 0.9981], ["Ga", 0.8432, 0.6762, 0.9966], ["Ga", 0.8285, 0.1647, 0.0025], ["N", 0.1723, 0.6743, 0.0156], ["N", 0.3329, 0.0043, 0.0144], ["N", 0.1724, 0.1736, 0.0127], ["N", 0.3327, 0.5037, 0.0102], ["N", 0.5077, 0.8406, 0.0146], ["N", 0.5029, 0.3349, 0.0107], ["N", 0.6687, 0.6662, 0.0123], ["N", 0.8366, 0.0041, 0.0149], ["N", 0.6666, 0.1713, 0.0151], ["N", 0.8417, 0.508, 0.0121], ["N", 0.9987, 0.8367, 0.0152], ["N", 0.9992, 0.3358, 0.0123], ["Ga", 0.1666, 0.6675, 0.0557], ["Ga", 0.3324, 0.0012, 0.0549], ["Ga", 0.1681, 0.1677, 0.0535], ["Ga", 0.3328, 0.4991, 0.0532], ["Ga", 0.4999, 0.8342, 0.056], ["Ga", 0.4999, 0.3323, 0.0528], ["Ga", 0.6674, 0.6642, 0.0545], ["Ga", 0.836, 0.0018, 0.0558], ["Ga", 0.6669, 0.1683, 0.0553], ["Ga", 0.8343, 0.5012, 0.0536], ["Ga", 0.9989, 0.8333, 0.0549], ["Ga", 0.0011, 0.3343, 0.0541], ["N", 0.0, 0.5, 0.068], ["N", 0.1667, 0.8333, 0.068], ["N", 0.0, 0.0, 0.068], ["N", 0.1667, 0.3333, 0.068], ["N", 0.3333, 0.6667, 0.068], ["N", 0.3333, 0.1667, 0.068], ["N", 0.5, 0.5, 0.068], ["N", 0.6667, 0.8333, 0.068], ["N", 0.5, 0.0, 0.068], ["N", 0.6667, 0.3333, 0.068], ["N", 0.8333, 0.6667, 0.068], ["N", 0.8333, 0.1667, 0.068], ["Ga", 0.0, 0.5, 0.1092], ["Ga", 0.1667, 0.8333, 0.1092], ["Ga", 0.0, 0.0, 0.1092], ["Ga", 0.1667, 0.3333, 0.1092], ["Ga", 0.3333, 0.6667, 0.1092], ["Ga", 0.3333, 0.1667, 0.1092], ["Ga", 0.5, 0.5, 0.1092], ["Ga", 0.6667, 0.8333, 0.1092], ["Ga", 0.5, 0.0, 0.1092], ["Ga", 0.6667, 0.3333, 0.1092], ["Ga", 0.8333, 0.6667, 0.1092], ["Ga", 0.8333, 0.1667, 0.1092], ["N", 0.1667, 0.6667, 0.1226], ["N", 0.3333, 1.0, 0.1226], ["N", 0.1667, 0.1667, 0.1226], ["N", 0.3333, 0.5, 0.1226], ["N", 0.5, 0.8333, 0.1226], ["N", 0.5, 0.3333, 0.1226], ["N", 0.6667, 0.6667, 0.1226], ["N", 0.8333, 1.0, 0.1226], ["N", 0.6667, 0.1667, 0.1226], ["N", 0.8333, 0.5, 0.1226], ["N", 0.0, 0.8333, 0.1226], ["N", 1.0, 0.3333, 0.1226], ["Ga", 0.1667, 0.6667, 0.1637], ["Ga", 0.3333, 1.0, 0.1637], ["Ga", 0.1667, 0.1667, 0.1637], ["Ga", 0.3333, 0.5, 0.1637], ["Ga", 0.5, 0.8333, 0.1637], ["Ga", 0.5, 0.3333, 0.1637], ["Ga", 0.6667, 0.6667, 0.1637], ["Ga", 0.8333, 1.0, 0.1637], ["Ga", 0.6667, 0.1667, 0.1637], ["Ga", 0.8333, 0.5, 0.1637], ["Ga", 0.0, 0.8333, 0.1637], ["Ga", 1.0, 0.3333, 0.1637], ["N", 0.0, 0.5, 0.1772], ["N", 0.1667, 0.8333, 0.1772], ["N", 0.0, 0.0, 0.1772], ["N", 0.1667, 0.3333, 0.1772], ["N", 0.3333, 0.6667, 0.1772], ["N", 0.3333, 0.1667, 0.1772], ["N", 0.5, 0.5, 0.1772], ["N", 0.6667, 0.8333, 0.1772], ["N", 0.5, 0.0, 0.1772], ["N", 0.6667, 0.3333, 0.1772], ["N", 0.8333, 0.6667, 0.1772], ["N", 0.8333, 0.1667, 0.1772], ["Ga", 0.0, 0.5, 0.2183], ["Ga", 0.1667, 0.8333, 0.2183], ["Ga", 0.0, 0.0, 0.2183], ["Ga", 0.1667, 0.3333, 0.2183], ["Ga", 0.3333, 0.6667, 0.2183], ["Ga", 0.3333, 0.1667, 0.2183], ["Ga", 0.5, 0.5, 0.2183], ["Ga", 0.6667, 0.8333, 0.2183], ["Ga", 0.5, 0.0, 0.2183], ["Ga", 0.6667, 0.3333, 0.2183], ["Ga", 0.8333, 0.6667, 0.2183], ["Ga", 0.8333, 0.1667, 0.2183], ["N", 0.1667, 0.6667, 0.2318], ["N", 0.3333, 1.0, 0.2318], ["N", 0.1667, 0.1667, 0.2318], ["N", 0.3333, 0.5, 0.2318], ["N", 0.5, 0.8333, 0.2318], ["N", 0.5, 0.3333, 0.2318], ["N", 0.6667, 0.6667, 0.2318], ["N", 0.8333, 1.0, 0.2318], ["N", 0.6667, 0.1667, 0.2318], ["N", 0.8333, 0.5, 0.2318], ["N", 0.0, 0.8333, 0.2318], ["N", 1.0, 0.3333, 0.2318], ["H", 0.3333, 1.0, 0.2532], ["H", 0.1667, 0.1667, 0.2532], ["H", 0.3333, 0.5, 0.2532], ["H", 0.5, 0.8333, 0.2532], ["H", 0.6667, 0.6667, 0.2532], ["H", 0.6667, 0.1667, 0.2532], ["H", 0.8333, 0.5, 0.2532], ["H", 0.0, 0.8333, 0.2532], ["H", 1.0, 0.3333, 0.2532], ["N", 0.5569, 0.8259, 0.8284], ["Y", 0.6336, 0.7276, 0.8664], ["Y", 0.5081, 0.3119, 0.6606], ["O", 0.8835, 0.2104, 0.7304], ["Si", 0.7299, 0.3593, 0.8653], ["O", 0.0754, 0.939, 0.8591], ["O", 0.9579, 0.038, 0.699], ["O", 0.1708, 0.6118, 0.8022], ["O", 0.3961, 0.1764, 0.7165], ["O", 0.9697, 0.4756, 0.628], ["O", 0.9544, 0.1165, 0.7837], ["O", 0.7887, 0.0906, 0.8302], ["O", 0.3123, 0.1387, 0.9573], ["Si", 0.2183, 0.0796, 0.8665], ["Si", 0.4766, 0.1541, 0.8302], ["Y", 0.8399, 0.9951, 0.7404], ["Si", 0.9628, 0.335, 0.6433], ["O", 0.8078, 0.2597, 0.7911], ["Y", 0.0219, 0.2766, 0.864], ["Y", 0.0784, 0.3451, 0.7121], ["N", 0.6689, 0.9556, 0.8781], ["Y", 0.1904, 0.8121, 0.7861], ["O", 0.3544, 0.3532, 0.9168], ["O", 0.5244, 0.5142, 0.9582], ["O", 0.7316, 0.7186, 0.6702], ["O", 0.7037, 0.4357, 0.6853], ["O", 0.6343, 0.1123, 0.9196], ["Si", 0.2414, 0.6356, 0.9452], ["O", 0.8218, 0.7237, 0.8575], ["O", 0.2444, 0.845, 0.7325], ["Si", 0.563, 0.8793, 0.7043], ["Si", 0.9848, 0.7708, 0.854], ["Si", 0.6795, 0.2888, 0.7818], ["O", 0.6416, 0.292, 0.6251], ["O", 0.7043, 0.8074, 0.6244], ["O", 0.7838, 0.1367, 0.9637], ["O", 0.0906, 0.9153, 0.9203], ["O", 0.499, 0.6833, 0.7824], ["O", 0.433, 0.4088, 0.6908], ["Si", 0.627, 0.9798, 0.8453], ["Y", 0.1928, 0.1834, 0.7987], ["Si", 0.1778, 0.0125, 0.6409], ["N", 0.7102, 0.3282, 0.9586], ["O", 0.1154, 0.2959, 0.9584], ["O", 0.9728, 0.8907, 0.7454], ["Y", 0.8287, 0.9619, 0.662], ["Y", 0.4468, 0.3644, 0.8753], ["Si", 0.9077, 0.7205, 0.7456], ["O", 0.3249, 0.56, 0.9334], ["O", 0.2462, 0.0369, 0.7709], ["O", 0.5016, 0.0394, 0.9647], ["O", 0.4684, 0.5294, 0.8474], ["O", 0.095, 0.3212, 0.6308], ["N", 0.8677, 0.6944, 0.9572], ["O", 0.5539, 0.5191, 0.6299], ["O", 0.4221, 0.8822, 0.7821], ["Y", 0.6578, 0.595, 0.71], ["Y", 0.731, 0.2466, 0.7073], ["O", 0.2001, 0.6974, 0.9175], ["O", 0.0976, 0.5323, 0.9629], ["Si", 0.2291, 0.716, 0.7126], ["O", 0.2003, 0.012, 0.6737], ["O", 0.9872, 0.6687, 0.7666], ["O", 0.6885, 0.9766, 0.7803], ["O", 0.1693, 0.1943, 0.876], ["Y", 0.9482, 0.5296, 0.8071], ["O", 0.1074, 0.4847, 0.8808], ["Si", 0.6485, 0.1562, 0.6386], ["Y", 0.4387, 0.0525, 0.7512], ["Y", 0.9504, 0.3326, 0.9413], ["Si", 0.5352, 0.837, 0.7934], ["O", 0.1918, 0.8803, 0.6277], ["O", 0.3369, 0.6954, 0.6281], ["O", 0.8654, 0.4587, 0.8477], ["N", 0.9428, 0.3634, 0.6777], ["O", 0.3515, 0.3877, 0.7912], ["O", 0.502, 0.4316, 0.7412], ["Y", 0.1502, 0.0207, 0.7176], ["Y", 0.3595, 0.8442, 0.6551], ["O", 0.5608, 0.5918, 0.9059], ["Y", 0.1515, 0.1516, 0.931], ["O", 0.1299, 0.3206, 0.8255], ["O", 0.584, 0.015, 0.7217], ["O", 0.9289, 0.4967, 0.915], ["O", 0.8296, 0.6503, 0.6275], ["Si", 0.8192, 0.1149, 0.7966], ["N", 0.812, 0.1753, 0.6316], ["O", 0.1476, 0.8425, 0.9646], ["O", 0.6464, 0.2582, 0.7491], ["O", 0.5264, 0.1766, 0.7961], ["O", 0.1661, 0.5617, 0.7249], ["O", 0.5192, 0.0419, 0.8414], ["O", 0.1569, 0.7151, 0.6823], ["O", 0.2185, 0.2563, 0.7263], ["Si", 0.7373, 0.1055, 0.8959], ["O", 0.3487, 0.7561, 0.9657], ["O", 0.9011, 0.1744, 0.9065], ["O", 0.0477, 0.7011, 0.8759], ["O", 0.5901, 0.3029, 0.8446], ["O", 0.0254, 0.7473, 0.822], ["O", 0.3141, 0.1588, 0.6284], ["O", 0.5881, 0.1576, 0.6696], ["Si", 0.0102, 0.8538, 0.9507], ["O", 0.6664, 0.4137, 0.8897], ["Y", 0.3079, 0.9666, 0.932], ["Si", 0.0655, 0.5921, 0.8954], ["Si", 0.4385, 0.5088, 0.9298], ["Y", 0.3077, 0.5303, 0.8165], ["O", 0.3229, 0.0912, 0.8919], ["Si", 0.6519, 0.1569, 0.9529], ["Y", 0.7361, 0.511, 0.9319], ["O", 0.744, 0.6621, 0.7536], ["O", 0.6503, 0.8136, 0.7187], ["O", 0.6166, 0.9239, 0.6721], ["O", 0.3934, 0.7714, 0.7001], ["O", 0.7222, 0.4434, 0.7912], ["O", 0.0276, 0.9984, 0.6304], ["Si", 0.3852, 0.3188, 0.7202], ["Si", 0.697, 0.6667, 0.6382], ["N", 0.3185, 0.1401, 0.8358], ["Y", 0.5703, 0.5264, 0.7821], ["Y", 0.9292, 0.5719, 0.6712], ["O", 0.7596, 0.2329, 0.8739], ["N", 0.993, 0.9901, 0.9612], ["O", 0.522, 0.0127, 0.6246], ["O", 0.8983, 0.6669, 0.7129]]}, "structure_after_r2scan": {"lattice_angstrom": [[9.567, 5.524, 0.0], [-9.567, 5.524, 0.0], [0.0, 0.0, 47.586]], "sites_fractional": [["Ga", 0.9972, 0.4969, 0.5896], ["Ga", 0.1694, 0.8339, 0.5892], ["Ga", 0.0014, 0.9978, 0.5907], ["Ga", 0.1562, 0.3301, 0.5934], ["Ga", 0.3331, 0.6651, 0.5914], ["Ga", 0.3328, 0.1658, 0.589], ["Ga", 0.5023, 0.4988, 0.5905], ["Ga", 0.6681, 0.8283, 0.5876], ["Ga", 0.501, 0.9968, 0.5861], ["Ga", 0.6658, 0.3293, 0.5875], ["Ga", 0.8363, 0.6624, 0.5882], ["Ga", 0.8309, 0.1646, 0.5906], ["N", 0.1649, 0.6649, 0.5768], ["N", 0.3344, 0.0003, 0.5752], ["N", 0.1648, 0.168, 0.5774], ["N", 0.3307, 0.4943, 0.579], ["N", 0.5013, 0.8286, 0.5755], ["N", 0.4984, 0.332, 0.5764], ["N", 0.6673, 0.6608, 0.5749], ["N", 0.836, 0.9999, 0.5771], ["N", 0.668, 0.1643, 0.5744], ["N", 0.8321, 0.496, 0.5754], ["N", 0.0011, 0.8324, 0.5763], ["N", 0.9965, 0.3307, 0.576], ["Ga", 0.1664, 0.6663, 0.5355], ["Ga", 0.3332, 0.0003, 0.5345], ["Ga", 0.166, 0.1678, 0.5359], ["Ga", 0.3323, 0.4986, 0.5365], ["Ga", 0.4998, 0.8319, 0.5347], ["Ga", 0.4996, 0.3335, 0.5351], ["Ga", 0.6665, 0.6653, 0.5345], ["Ga", 0.8344, 0.001, 0.5355], ["Ga", 0.6678, 0.1667, 0.5342], ["Ga", 0.8337, 0.4996, 0.5347], ["Ga", 0.0003, 0.8336, 0.5351], ["Ga", 0.9997, 0.3329, 0.5354], ["N", 0.0, 0.5, 0.5216], ["N", 0.1667, 0.8333, 0.5216], ["N", 0.0, 0.0, 0.5216], ["N", 0.1667, 0.3333, 0.5216], ["N", 0.3333, 0.6667, 0.5216], ["N", 0.3333, 0.1667, 0.5216], ["N", 0.5, 0.5, 0.5216], ["N", 0.6667, 0.8333, 0.5216], ["N", 0.5, 0.0, 0.5216], ["N", 0.6667, 0.3333, 0.5216], ["N", 0.8333, 0.6667, 0.5216], ["N", 0.8333, 0.1667, 0.5216], ["Ga", 0.0, 0.5, 0.4805], ["Ga", 0.1667, 0.8333, 0.4805], ["Ga", 0.0, 0.0, 0.4805], ["Ga", 0.1667, 0.3333, 0.4805], ["Ga", 0.3333, 0.6667, 0.4805], ["Ga", 0.3333, 0.1667, 0.4805], ["Ga", 0.5, 0.5, 0.4805], ["Ga", 0.6667, 0.8333, 0.4805], ["Ga", 0.5, 0.0, 0.4805], ["Ga", 0.6667, 0.3333, 0.4805], ["Ga", 0.8333, 0.6667, 0.4805], ["Ga", 0.8333, 0.1667, 0.4805], ["N", 0.1667, 0.6667, 0.467], ["N", 0.3333, 1.0, 0.467], ["N", 0.1667, 0.1667, 0.467], ["N", 0.3333, 0.5, 0.467], ["N", 0.5, 0.8333, 0.467], ["N", 0.5, 0.3333, 0.467], ["N", 0.6667, 0.6667, 0.467], ["N", 0.8333, 1.0, 0.467], ["N", 0.6667, 0.1667, 0.467], ["N", 0.8333, 0.5, 0.467], ["N", 0.0, 0.8333, 0.467], ["N", 1.0, 0.3333, 0.467], ["Ga", 0.1667, 0.6667, 0.4259], ["Ga", 0.3333, 1.0, 0.4259], ["Ga", 0.1667, 0.1667, 0.4259], ["Ga", 0.3333, 0.5, 0.4259], ["Ga", 0.5, 0.8333, 0.4259], ["Ga", 0.5, 0.3333, 0.4259], ["Ga", 0.6667, 0.6667, 0.4259], ["Ga", 0.8333, 1.0, 0.4259], ["Ga", 0.6667, 0.1667, 0.4259], ["Ga", 0.8333, 0.5, 0.4259], ["Ga", 0.0, 0.8333, 0.4259], ["Ga", 1.0, 0.3333, 0.4259], ["N", 0.0, 0.5, 0.4124], ["N", 0.1667, 0.8333, 0.4124], ["N", 0.0, 0.0, 0.4124], ["N", 0.1667, 0.3333, 0.4124], ["N", 0.3333, 0.6667, 0.4124], ["N", 0.3333, 0.1667, 0.4124], ["N", 0.5, 0.5, 0.4124], ["N", 0.6667, 0.8333, 0.4124], ["N", 0.5, 0.0, 0.4124], ["N", 0.6667, 0.3333, 0.4124], ["N", 0.8333, 0.6667, 0.4124], ["N", 0.8333, 0.1667, 0.4124], ["Ga", 0.0, 0.5, 0.3713], ["Ga", 0.1667, 0.8333, 0.3713], ["Ga", 0.0, 0.0, 0.3713], ["Ga", 0.1667, 0.3333, 0.3713], ["Ga", 0.3333, 0.6667, 0.3713], ["Ga", 0.3333, 0.1667, 0.3713], ["Ga", 0.5, 0.5, 0.3713], ["Ga", 0.6667, 0.8333, 0.3713], ["Ga", 0.5, 0.0, 0.3713], ["Ga", 0.6667, 0.3333, 0.3713], ["Ga", 0.8333, 0.6667, 0.3713], ["Ga", 0.8333, 0.1667, 0.3713], ["N", 0.1667, 0.6667, 0.3579], ["N", 0.3333, 1.0, 0.3579], ["N", 0.1667, 0.1667, 0.3579], ["N", 0.3333, 0.5, 0.3579], ["N", 0.5, 0.8333, 0.3579], ["N", 0.5, 0.3333, 0.3579], ["N", 0.6667, 0.6667, 0.3579], ["N", 0.8333, 1.0, 0.3579], ["N", 0.6667, 0.1667, 0.3579], ["N", 0.8333, 0.5, 0.3579], ["N", 0.0, 0.8333, 0.3579], ["N", 1.0, 0.3333, 0.3579], ["H", 0.3333, 1.0, 0.3364], ["H", 0.1667, 0.1667, 0.3364], ["H", 0.3333, 0.5, 0.3364], ["H", 0.5, 0.8333, 0.3364], ["H", 0.6667, 0.6667, 0.3364], ["H", 0.6667, 0.1667, 0.3364], ["H", 0.8333, 0.5, 0.3364], ["H", 0.0, 0.8333, 0.3364], ["H", 1.0, 0.3333, 0.3364], ["Ga", 0.012, 0.5103, 0.0004], ["Ga", 0.1637, 0.8362, 0.0026], ["Ga", 0.0013, 0.0028, 0.999], ["Ga", 0.1595, 0.3282, 0.9961], ["Ga", 0.3369, 0.6781, 0.0014], ["Ga", 0.33, 0.1632, 0.9958], ["Ga", 0.4987, 0.4997, 0.9976], ["Ga", 0.6721, 0.836, 0.0064], ["Ga", 0.4973, 0.0034, 0.0026], ["Ga", 0.6734, 0.3383, 0.998], ["Ga", 0.8411, 0.6739, 0.9967], ["Ga", 0.828, 0.1653, 0.0023], ["N", 0.1704, 0.6728, 0.0154], ["N", 0.3318, 0.0028, 0.0142], ["N", 0.1704, 0.1719, 0.0126], ["N", 0.3307, 0.5022, 0.0104], ["N", 0.5062, 0.8395, 0.0145], ["N", 0.5005, 0.3337, 0.0109], ["N", 0.6668, 0.6651, 0.0123], ["N", 0.8353, 0.004, 0.0147], ["N", 0.665, 0.1701, 0.015], ["N", 0.8401, 0.5057, 0.0122], ["N", 0.9974, 0.8353, 0.0152], ["N", 0.9985, 0.3351, 0.0125], ["Ga", 0.1662, 0.6674, 0.0555], ["Ga", 0.3323, 0.0013, 0.0547], ["Ga", 0.168, 0.1676, 0.0533], ["Ga", 0.3324, 0.4988, 0.053], ["Ga", 0.4999, 0.8343, 0.0557], ["Ga", 0.4994, 0.3319, 0.0528], ["Ga", 0.6672, 0.6641, 0.0543], ["Ga", 0.8358, 0.0018, 0.0556], ["Ga", 0.6666, 0.1681, 0.0551], ["Ga", 0.8342, 0.501, 0.0535], ["Ga", 0.9988, 0.8332, 0.0548], ["Ga", 0.0009, 0.3342, 0.054], ["N", 0.0, 0.5, 0.068], ["N", 0.1667, 0.8333, 0.068], ["N", 0.0, 0.0, 0.068], ["N", 0.1667, 0.3333, 0.068], ["N", 0.3333, 0.6667, 0.068], ["N", 0.3333, 0.1667, 0.068], ["N", 0.5, 0.5, 0.068], ["N", 0.6667, 0.8333, 0.068], ["N", 0.5, 0.0, 0.068], ["N", 0.6667, 0.3333, 0.068], ["N", 0.8333, 0.6667, 0.068], ["N", 0.8333, 0.1667, 0.068], ["Ga", 0.0, 0.5, 0.1092], ["Ga", 0.1667, 0.8333, 0.1092], ["Ga", 0.0, 0.0, 0.1092], ["Ga", 0.1667, 0.3333, 0.1092], ["Ga", 0.3333, 0.6667, 0.1092], ["Ga", 0.3333, 0.1667, 0.1092], ["Ga", 0.5, 0.5, 0.1092], ["Ga", 0.6667, 0.8333, 0.1092], ["Ga", 0.5, 0.0, 0.1092], ["Ga", 0.6667, 0.3333, 0.1092], ["Ga", 0.8333, 0.6667, 0.1092], ["Ga", 0.8333, 0.1667, 0.1092], ["N", 0.1667, 0.6667, 0.1226], ["N", 0.3333, 1.0, 0.1226], ["N", 0.1667, 0.1667, 0.1226], ["N", 0.3333, 0.5, 0.1226], ["N", 0.5, 0.8333, 0.1226], ["N", 0.5, 0.3333, 0.1226], ["N", 0.6667, 0.6667, 0.1226], ["N", 0.8333, 1.0, 0.1226], ["N", 0.6667, 0.1667, 0.1226], ["N", 0.8333, 0.5, 0.1226], ["N", 0.0, 0.8333, 0.1226], ["N", 1.0, 0.3333, 0.1226], ["Ga", 0.1667, 0.6667, 0.1637], ["Ga", 0.3333, 1.0, 0.1637], ["Ga", 0.1667, 0.1667, 0.1637], ["Ga", 0.3333, 0.5, 0.1637], ["Ga", 0.5, 0.8333, 0.1637], ["Ga", 0.5, 0.3333, 0.1637], ["Ga", 0.6667, 0.6667, 0.1637], ["Ga", 0.8333, 1.0, 0.1637], ["Ga", 0.6667, 0.1667, 0.1637], ["Ga", 0.8333, 0.5, 0.1637], ["Ga", 0.0, 0.8333, 0.1637], ["Ga", 1.0, 0.3333, 0.1637], ["N", 0.0, 0.5, 0.1772], ["N", 0.1667, 0.8333, 0.1772], ["N", 0.0, 0.0, 0.1772], ["N", 0.1667, 0.3333, 0.1772], ["N", 0.3333, 0.6667, 0.1772], ["N", 0.3333, 0.1667, 0.1772], ["N", 0.5, 0.5, 0.1772], ["N", 0.6667, 0.8333, 0.1772], ["N", 0.5, 0.0, 0.1772], ["N", 0.6667, 0.3333, 0.1772], ["N", 0.8333, 0.6667, 0.1772], ["N", 0.8333, 0.1667, 0.1772], ["Ga", 0.0, 0.5, 0.2183], ["Ga", 0.1667, 0.8333, 0.2183], ["Ga", 0.0, 0.0, 0.2183], ["Ga", 0.1667, 0.3333, 0.2183], ["Ga", 0.3333, 0.6667, 0.2183], ["Ga", 0.3333, 0.1667, 0.2183], ["Ga", 0.5, 0.5, 0.2183], ["Ga", 0.6667, 0.8333, 0.2183], ["Ga", 0.5, 0.0, 0.2183], ["Ga", 0.6667, 0.3333, 0.2183], ["Ga", 0.8333, 0.6667, 0.2183], ["Ga", 0.8333, 0.1667, 0.2183], ["N", 0.1667, 0.6667, 0.2318], ["N", 0.3333, 1.0, 0.2318], ["N", 0.1667, 0.1667, 0.2318], ["N", 0.3333, 0.5, 0.2318], ["N", 0.5, 0.8333, 0.2318], ["N", 0.5, 0.3333, 0.2318], ["N", 0.6667, 0.6667, 0.2318], ["N", 0.8333, 1.0, 0.2318], ["N", 0.6667, 0.1667, 0.2318], ["N", 0.8333, 0.5, 0.2318], ["N", 0.0, 0.8333, 0.2318], ["N", 1.0, 0.3333, 0.2318], ["H", 0.3333, 1.0, 0.2532], ["H", 0.1667, 0.1667, 0.2532], ["H", 0.3333, 0.5, 0.2532], ["H", 0.5, 0.8333, 0.2532], ["H", 0.6667, 0.6667, 0.2532], ["H", 0.6667, 0.1667, 0.2532], ["H", 0.8333, 0.5, 0.2532], ["H", 0.0, 0.8333, 0.2532], ["H", 1.0, 0.3333, 0.2532], ["N", 0.5495, 0.8164, 0.828], ["Y", 0.6312, 0.7185, 0.8667], ["Y", 0.5065, 0.3044, 0.6614], ["O", 0.8849, 0.2044, 0.7304], ["Si", 0.7289, 0.3505, 0.865], ["O", 0.0756, 0.9286, 0.8588], ["O", 0.953, 0.0241, 0.6992], ["O", 0.1709, 0.6091, 0.8028], ["O", 0.3941, 0.1725, 0.716], ["O", 0.969, 0.4711, 0.6281], ["O", 0.9503, 0.1078, 0.7842], ["O", 0.7813, 0.0809, 0.8302], ["O", 0.3081, 0.134, 0.9574], ["Si", 0.2144, 0.0724, 0.8663], ["Si", 0.4732, 0.1455, 0.8301], ["Y", 0.8389, 0.9874, 0.7406], ["Si", 0.9633, 0.3312, 0.6435], ["O", 0.804, 0.2506, 0.791], ["Y", 0.0172, 0.2701, 0.8635], ["Y", 0.0792, 0.3446, 0.7124], ["N", 0.6608, 0.9453, 0.8782], ["Y", 0.1868, 0.8063, 0.7863], ["O", 0.3499, 0.3474, 0.9165], ["O", 0.5173, 0.508, 0.9586], ["O", 0.7285, 0.7121, 0.6703], ["O", 0.7027, 0.4304, 0.6856], ["O", 0.6398, 0.1126, 0.9195], ["Si", 0.2406, 0.6317, 0.945], ["O", 0.8212, 0.7136, 0.8591], ["O", 0.2392, 0.8431, 0.7317], ["Si", 0.5609, 0.8724, 0.7048], ["Si", 0.9832, 0.761, 0.8538], ["Si", 0.6764, 0.2811, 0.7819], ["O", 0.6413, 0.2881, 0.6255], ["O", 0.7032, 0.8034, 0.6246], ["O", 0.7873, 0.1436, 0.9637], ["O", 0.0852, 0.908, 0.9202], ["O", 0.495, 0.6751, 0.7819], ["O", 0.4311, 0.4047, 0.6903], ["Si", 0.6191, 0.9688, 0.8453], ["Y", 0.191, 0.1779, 0.7988], ["Si", 0.1786, 0.008, 0.6408], ["N", 0.7001, 0.3259, 0.9586], ["O", 0.1125, 0.2911, 0.9583], ["O", 0.9734, 0.8848, 0.7463], ["Y", 0.8274, 0.9564, 0.6622], ["Y", 0.4446, 0.355, 0.8752], ["Si", 0.9077, 0.7145, 0.7453], ["O", 0.3257, 0.5589, 0.9329], ["O", 0.247, 0.0334, 0.7714], ["O", 0.5024, 0.0354, 0.9642], ["O", 0.4651, 0.5224, 0.848], ["O", 0.0955, 0.3179, 0.6308], ["N", 0.8632, 0.6881, 0.9576], ["O", 0.5528, 0.5148, 0.6298], ["O", 0.4184, 0.8749, 0.7814], ["Y", 0.6563, 0.5887, 0.7098], ["Y", 0.731, 0.239, 0.7076], ["O", 0.1975, 0.6943, 0.9177], ["O", 0.097, 0.5263, 0.9626], ["Si", 0.2257, 0.7135, 0.7123], ["O", 0.2007, 0.0082, 0.6736], ["O", 0.9858, 0.6601, 0.7661], ["O", 0.6849, 0.9672, 0.7801], ["O", 0.1613, 0.1837, 0.8753], ["Y", 0.9475, 0.5207, 0.8065], ["O", 0.0971, 0.4673, 0.8855], ["Si", 0.6491, 0.1523, 0.6387], ["Y", 0.4349, 0.0459, 0.751], ["Y", 0.9532, 0.3298, 0.9388], ["Si", 0.5304, 0.8288, 0.7929], ["O", 0.192, 0.8757, 0.6277], ["O", 0.3374, 0.6891, 0.6284], ["O", 0.8656, 0.4483, 0.8474], ["N", 0.9425, 0.3586, 0.6778], ["O", 0.3521, 0.3809, 0.7919], ["O", 0.4969, 0.4262, 0.7409], ["Y", 0.1474, 0.0126, 0.7173], ["Y", 0.3613, 0.8387, 0.6553], ["O", 0.5612, 0.5843, 0.9063], ["Y", 0.1446, 0.1438, 0.9305], ["O", 0.1278, 0.3195, 0.8254], ["O", 0.5842, 0.0092, 0.722], ["O", 0.9242, 0.499, 0.9158], ["O", 0.8291, 0.6472, 0.6276], ["Si", 0.8138, 0.1053, 0.7967], ["N", 0.8124, 0.1716, 0.6318], ["O", 0.1439, 0.8378, 0.9646], ["O", 0.644, 0.2507, 0.749], ["O", 0.5247, 0.1675, 0.7963], ["O", 0.161, 0.5599, 0.7252], ["O", 0.5113, 0.0315, 0.8422], ["O", 0.1565, 0.7114, 0.6816], ["O", 0.215, 0.2508, 0.7258], ["Si", 0.7362, 0.0965, 0.8956], ["O", 0.3466, 0.7521, 0.9656], ["O", 0.8998, 0.1609, 0.9061], ["O", 0.0518, 0.6907, 0.8743], ["O", 0.5889, 0.2932, 0.8445], ["O", 0.0177, 0.7372, 0.8214], ["O", 0.3148, 0.1545, 0.6284], ["O", 0.5892, 0.1523, 0.6698], ["Si", 0.0045, 0.8472, 0.9505], ["O", 0.6646, 0.4036, 0.8895], ["Y", 0.3044, 0.9623, 0.9321], ["Si", 0.0619, 0.5866, 0.8964], ["Si", 0.4352, 0.5024, 0.9296], ["Y", 0.3089, 0.527, 0.8162], ["O", 0.3183, 0.0869, 0.8922], ["Si", 0.6516, 0.1576, 0.9525], ["Y", 0.7304, 0.508, 0.9315], ["O", 0.7436, 0.6546, 0.7531], ["O", 0.6472, 0.8061, 0.7193], ["O", 0.6141, 0.9161, 0.6726], ["O", 0.3907, 0.7667, 0.7007], ["O", 0.7196, 0.4357, 0.7913], ["O", 0.0283, 0.9942, 0.6304], ["Si", 0.3818, 0.3139, 0.7197], ["Si", 0.6953, 0.6622, 0.6382], ["N", 0.3171, 0.1345, 0.8361], ["Y", 0.5686, 0.5203, 0.7818], ["Y", 0.9278, 0.5667, 0.671], ["O", 0.7618, 0.2262, 0.874], ["N", 0.9893, 0.9845, 0.9612], ["O", 0.5224, 0.0086, 0.6247], ["O", 0.9003, 0.6658, 0.7124]]}, "definitions": "The barrier for holes is the channel's valence edge less the insulator's, and that for electrons is the insulator's conduction edge less the channel's. By our own rule, the glass's valence edge passes over one filled level for every 20 anions, which in oxides usually puts it 0.2 to 0.7 eV under the highest, and with nitrogen can put it further. Its conduction edge passes over up to as many empty levels that are spread over fewer than ten atoms.", "run_times": ["r²SCAN and HSE06 on the channel's crystal (4 atoms): 11 s on 16 vCPUs (Intel Xeon).", "melt, quench and vibrations of the glass with PET-MAD, 6 runs (112 atoms): 2,660 to 3,033 s each on 4 vCPUs (AMD EPYC).", "r²SCAN relaxation of the glass in the DFT code, 6 runs (112 atoms): 192 to 630 s each on 16 vCPUs (AMD EPYC, Intel Xeon).", "levels of the glass in the DFT code, once with HSE06 and twice with dielectric-dependent PBE0, 6 runs (112 atoms): 183 to 418 s each on 16 vCPUs (AMD EPYC, Intel Xeon).", "melt and quench of the insulator on the channel with PET-MAD, 10 runs (294 atoms): 1,154 to 3,158 s each on 16 vCPUs (AMD EPYC, Intel Xeon).", "r²SCAN relaxation of the stack in the DFT code, 10 runs (384 atoms): 391 to 942 s each on 16 vCPUs (AMD EPYC, Intel Xeon)."]}